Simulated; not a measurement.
{"formula": "Ba2RhIrSn4", "space_group": "Amm2", "property": "optical response and colour of a metal", "method": {"name": "r²SCAN", "program": "dft", "known_error": "In our tests on 21 metals, its reflectance near 633 nm missed the measured one by 4 percentage points in the median, but by 19 to 28 in copper, TiN and AuAl₂, and in an earlier test by 38 in VN."}, "notes": ["The spectrum is that of independent particles, without local fields or spin–orbit coupling. The free electrons' damping isn't calculated, but taken as 0.1 eV. The transitions between bands are smeared by 0.1 eV, and their lifetimes, which would smooth peaks and dips, are left out.", "A reflectance is a flat surface's at normal incidence, and the colour is that of its mirror reflection in daylight. They and ε are means over polarisations. The film is free-standing and has that mean ε, and the sunlight is AM1.5G. The sphere is far smaller than the wavelength, and a value for a range is a mean over photon energy. The dip is the lowest clear local minimum from 390 to 750 nm, and its place is only rough.", "The lowest plasmon is taken as the first energy at which ε₁ rises through zero with an ε₂ under 2, or under 5 if that zero is sharp. The strongest peak of energy loss can lie far higher. Over 8 eV ε₁ often grazes zero, so the plasmon can be many eV wide, and another zero could have counted. Its energy hasn't been tested against measurement."], "structure": {"cell": {"a": 7.699, "b": 4.391, "c": 12.701}, "sites": [["Ba", "2a", 0, 0, 0], ["Ba", "2b", 0.5, 0, 0.104], ["Rh", "2a", 0, 0, 0.2695], ["Ir", "2b", 0.5, 0, 0.8341], ["Sn", "4c", 0.1976, 0, 0.7188], ["Sn", "4c", 0.3012, 0, 0.3831]], "relaxed_in": "r²SCAN", "starting_structure": "a calculated one from the Open Quantum Materials Database"}, "values": {"unscreened_plasma_energy_of_free_electrons_eV": 3.86, "least_unscreened_plasma_energy_over_polarisations_eV": 2.85, "polarisation_of_plasmon_and_onset": "along b", "lowest_plasmon_eV": 11.88, "interband_onset_eV": null, "reflectance_percent": {"450 nm": 40, "550 nm": 37, "633 nm": 40, "650 nm": 41}, "permittivity_at_633_nm": {"ε1": 1.1, "ε2": 9.6}, "dip_in_reflectance": {"wavelength_nm": 560, "reflectance_percent": 37}, "interband_ε2": {"0.5 eV": 41, "0.75 eV": 30, "1 eV": 21, "1.25 eV": 17, "1.5 eV": 12, "2 eV": 9.4, "3 eV": 11, "5 eV": 7.1}, "colour_CIELAB": {"L*": 68, "a*": 2, "b*": -2, "C*": 3}, "sunlight_absorbed_by_an_opaque_piece_percent": 49, "daylight_through_a_10_nm_film_percent": 41, "width_of_hyperbolic_range_eV": 0.0, "absorption_of_a_small_sphere_in_water_um2_per_um3": {"400 to 700 nm": 19, "700 to 1350 nm": 9.3}, "mean_interband_ε2_from_800_to_2500_nm": 23}, "ground_state": {"method": "r²SCAN", "program": "dft", "energy_above_hull_meV_per_atom": 2, "magnetic_order": "none"}, "notes_on_the_results": {"notes": ["The free electrons' plasma energy is 3.86 eV (3.8 along a, 4.7 along b and 2.8 along c). The plasmon is given for light polarised along b, where the crystal conducts best. That polarisation's ε₁ first rises through zero at 1.93 eV, but with an ε₂ of 10 that is too damped to count as a plasmon. The lowest zero that is sharp, or has little loss, is the plasmon at 11.88 eV.", "For light polarised along b, the ε₂ of the transitions between bands is already over 1 at 0.3 eV, the lowest energy that is looked at, so no onset is given. A clear window, in which it stays under 1 just above the plasmon, is looked for only where the plasmon lies under 5 eV.", "At 633 nm, depending on the polarisation, it reflects 39% along a, 42% along b and 38% along c, a contrast of 4 points.", "The absorption of a small sphere of it in water has no strong, clear peak between 0.5 and 5 eV, but rises to 56 μm² per μm³ by 5 eV. The sphere's plasmon needs ε₁ near −3.5 and a small ε₂.", "From 3.18 eV to 4.90 eV, ε₁ is negative for one polarisation and positive for another, and that is the widest of several such stretches. But to count as hyperbolic it has to be larger in size than ε₂ in both, and no such range is 0.05 eV wide. Within that stretch it comes nearest at 4.52 eV, where ε is −2.4 + 7.5i along a, 0.10 + 7.8i along b and 4.2 + 7.4i along c."]}, "run_times": {"this_property": ["r²SCAN single point with independent-particle optics (8 atoms, 300 k-points, 137 bands, k·p interpolation between the k-points): 2.1 min on 4 vCPUs (AMD EPYC)."]}}